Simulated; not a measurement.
{"formula": "Mn2Al3Si3O11(OH)3", "space_group": "P2_1/m", "property": "the elastic constants, and the bulk, shear and Young's moduli", "method": {"name": "small strains, starting from the crystal as relaxed in revTPSS", "program": "VASP 6.6.1", "run_in": "revTPSS", "as_run": ["VASP strained the relaxed crystal, in revTPSS."], "in_general": "The cell is strained slightly along each independent direction, its atoms are relaxed, and the elastic constants are read from the stresses, in the ground state's own method and magnetic order. The moduli are Hill's means for a dense polycrystal at 0 K. They say how a perfect crystal gives at first, and nothing of when it yields or breaks. Our DFT code, VASP or ABINIT gives the forces and stresses, and our own scripts fit the constants to them. Outside our DFT code they also relax the atoms, and they correct VASP's stress for its cutoff.", "caveats": ["This is ideal sursassite. The mineral also holds some Ca, Mg and Fe."]}, "notes": ["VASP strained the relaxed crystal, in revTPSS."], "values": {"bulk_modulus_in_GPa": null, "shear_modulus_in_GPa": null, "Young's_modulus_in_GPa": null}, "structure": {"cell": {"a": 8.679, "b": 5.767, "c": 9.714, "beta": 109.14}, "sites": [["Mn", "2e", 0.2483, 0.25, 0.3287], ["Mn", "2e", 0.3362, 0.25, 0.6872], ["Al", "2a", 0, 0, 0], ["Al", "2b", 0.5, 0, 0], ["Al", "2c", 0, 0, 0.5], ["H", "2e", 0.0551, 0.25, 0.7328], ["H", "2e", 0.208, 0.25, 0.9681], ["H", "2e", 0.4467, 0.25, 0.1762], ["Si", "2e", 0.6566, 0.25, 0.4888], ["Si", "2e", 0.7077, 0.25, 0.8067], ["Si", "2e", 0.8061, 0.25, 0.1945], ["O", "2e", 0.0603, 0.25, 0.6311], ["O", "2e", 0.0877, 0.25, 0.9233], ["O", "2e", 0.4116, 0.25, 0.0668], ["O", "2e", 0.4929, 0.25, 0.3511], ["O", "2e", 0.5721, 0.25, 0.8941], ["O", "2e", 0.5895, 0.25, 0.6326], ["O", "2e", 0.9103, 0.25, 0.0806], ["O", "2e", 0.95, 0.25, 0.3603], ["O", "4f", 0.1846, 0.5142, 0.169], ["O", "4f", 0.2279, 0.5126, 0.4993], ["O", "4f", 0.3094, 0.5203, 0.8312]], "relaxed_in": "revTPSS", "starting_structure": "a measured one from the Crystallography Open Database"}, "notes_on_the_results": {"notes": ["Stiffness: no result. A strained cell's calculation didn't finish."]}, "run_times": {"this_calculation": ["The learned potential PET-OMat, finite-difference Hessian to precondition DFT's relaxation, 5 runs (50 atoms): 28 to 33 s each on 4 vCPUs (AMD EPYC), summing to 2.4 min.", "VASP, revTPSS relaxation in a fixed cell for the elastic constants, 3 runs (50 atoms, 50 k-points, spin-polarised): from 74 min (7 steps) to 2.0 h (17 steps) on 32 vCPUs (AMD EPYC), summing to 4.4 h.", "VASP, revTPSS relaxation in a fixed cell for the elastic constants, unfinished (50 atoms, 50 k-points, spin-polarised): 5.0 h on 32 vCPUs (AMD EPYC).", "Together these used 302 vCPU-hours."]}}